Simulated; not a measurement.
{"formula": "Sc2ZrNiAu2Al3", "space_group": "Amm2", "property": "relaxed structure and formation energy", "method": {"name": "r²SCAN", "program": "our DFT code", "known_error": "On alloys and other crystals with few anions or none in our tests, it missed measured formation enthalpies by 0.05 eV per atom and volumes by 1.5% on average. Its competing phases and elements may have used any of our builds. Put on one zero, their energies agreed within 0.13 meV per atom in nine of ten, but about one magnetic run in fifty ended in another state."}, "notes": ["DFT took every step of the relaxation. No distortion of lower symmetry was looked for, except any that an order of spins or orbitals brings, so the crystal may be unstable against one.", "The values with spin–orbit coupling rest on a further run, with no atom moved. All the others leave it out. In our tests on six compounds, our DFT code and VASP differed by 0.01 eV per atom on average in the coupling's effect on the formation energy.", "The hull is built from a list of measured and predicted phases of these elements, in the same method. Most of those were relaxed by a learned potential and then loosely by DFT, which in a few left the potential's cell as it was.", "In our tests the cohesive energies of 22 transition metals missed by 0.4 eV per atom on average, and a compound carries its elements' errors in proportion.", "The states at the Fermi level are averaged over about 0.1 eV.", "A label such as Al1 counts that element's sites, in the structure's order.", "Our list of phases has no other structure of this formula, so none was compared."], "caution": "Some of these results are doubtful; see the notes after them.", "values": {"formation_energy_eV_per_atom": -0.767, "energy_above_hull_meV_per_atom": 8, "cohesive_energy_eV_per_atom": 4.77, "band_gap_eV": 0.0, "states_at_fermi_level_per_eV_per_atom": 0.56, "unenhanced_sommerfeld_coefficient_mJ_per_K2_per_mol_of_atoms": 1.33, "density_g_per_cm3": 7.5, "volume_Å3_per_atom": 17.58, "magnetic_order": "none", "formation_energy_with_spin_orbit_eV_per_atom": -0.795, "band_gap_with_spin_orbit_eV": 0.0, "states_at_fermi_level_with_spin_orbit_per_eV_per_atom": 0.57, "dimensions_of_bonding": 3, "is_polar": true, "nearest_neighbours_Å": {"Ni–Al": 2.51, "Au–Al": 2.68, "Zr–Ni": 2.71, "Sc–Ni": 2.74}, "neighbours": {"Sc": "1 Ni at 2.74 Å, 4 Au at 2.85 Å, 6 Al (2 at 3.06, 2 at 3.08 and 2 at 3.21 Å), 2 Sc at 3.62 Å and 2 Zr at 3.62 and 3.66 Å", "Zr": "1 Ni at 2.71 Å, 4 Au at 2.88 Å, 6 Al (4 at 3.07 and 2 at 3.16 Å) and 4 Sc (2 at 3.62 and 2 at 3.66 Å)", "Ni": "6 Al (4 at 2.51 and 2 at 2.53 Å), 1 Zr at 2.71 Å and 2 Sc at 2.74 Å", "Au": "3 Al (1 at 2.68, 1 at 2.69 and 1 at 2.70 Å), 4 Sc at 2.85 Å and 2 Zr at 2.88 Å", "Al1": "2 Ni at 2.53 Å, 2 Au at 2.70 Å, 2 Al at 2.77 Å, 4 Sc at 3.08 Å and 2 Zr at 3.16 Å", "Al2": "2 Ni at 2.51 Å, 2 Au at 2.68 and 2.69 Å, 2 Al at 2.77 Å, 4 Sc (2 at 3.06 and 2 at 3.21 Å) and 2 Zr at 3.07 Å"}, "shortest_distances_of_other_pairs_Å": {"Zr–Zr": 3.89, "Ni–Ni": 3.89, "Au–Au": 3.89}, "lowest_mixture_of_other_formulas": [{"formula": "ScAuAl", "space_group": "P-62c", "share_of_atoms": 0.667, "formation_energy_eV_per_atom": -0.824, "structure_is_from": "the Materials Project"}, {"formula": "ZrNiAl", "space_group": "P-62m", "share_of_atoms": 0.333, "formation_energy_eV_per_atom": -0.677, "structure_is_from": "the Materials Project"}], "energy_above_that_mixture_meV_per_atom": 8, "lower_form_from_a_second_start": {"space_group": "Amm2", "cell": {"a": 3.573, "b": 12.425, "c": 7.099}, "sites": [["Sc", "4d", 0, 0.1974, 0], ["Zr", "2a", 0, 0, 0.406], ["Ni", "2a", 0, 0, 0.7988], ["Au", "4e", 0.5, 0.1682, 0.3021], ["Al", "2b", 0.5, 0, 0.0413], ["Al", "4e", 0.5, 0.1199, 0.6828]]}}, "structure": {"cell": {"a": 3.89, "b": 11.954, "c": 6.804}, "sites": [["Sc", "4d", 0, 0.1987, 0], ["Zr", "2a", 0, 0, 0.4019], ["Ni", "2a", 0, 0, 0.7998], ["Au", "4e", 0.5, 0.1687, 0.3017], ["Al", "2b", 0.5, 0, 0.0368], ["Al", "4e", 0.5, 0.116, 0.685]], "relaxed_in": "r²SCAN", "before_relaxation": {"source": "a calculated one from the Open Quantum Materials Database", "space_group": "Amm2", "cell": {"a": 3.865, "b": 12.112, "c": 6.876}, "sites": [["Sc", "4d", 0, 0.198, 0], ["Zr", "2a", 0, 0, 0.4039], ["Ni", "2a", 0, 0, 0.802], ["Au", "4e", 0.5, 0.1694, 0.3017], ["Al", "2b", 0.5, 0, 0.0398], ["Al", "4e", 0.5, 0.1166, 0.6845]]}}, "notes_on_the_results": {"notes": ["Started from a learned potential's guess instead, DFT relaxes the crystal into another form, with space group Amm2 and 17.51 Å³ per atom, which is 4 meV per atom lower.", "Neighbours in that form: Sc has 4 Au (2 at 2.81 and 2 at 2.82 Å), 1 Ni at 2.84 Å, 6 Al (2 at 3.03, 2 at 3.05 and 2 at 3.17 Å) and 2 Sc at 3.57 Å. Zr has 1 Ni at 2.79 Å, 4 Au at 2.85 Å, 6 Al (4 at 3.04 and 2 at 3.15 Å) and 2 Zr at 3.57 Å. Ni has 6 Al (4 at 2.47 and 2 at 2.48 Å), 1 Zr at 2.79 Å and 2 Sc at 2.84 Å. Au has 3 Al (2 at 2.77 and 1 at 2.79 Å), 4 Sc (2 at 2.81 and 2 at 2.82 Å) and 2 Zr at 2.85 Å. Al1 has 2 Ni at 2.48 Å (92° apart), 2 Au at 2.79 Å, 2 Al at 2.95 Å, 4 Sc at 3.05 Å and 2 Zr at 3.15 Å. Al2 has 2 Ni at 2.47 Å (93° apart), 2 Au at 2.77 Å, 2 Al at 2.95 and 2.98 Å, 4 Sc (2 at 3.03 and 2 at 3.17 Å) and 2 Zr at 3.04 Å. The shortest Ni–Ni distance is 3.57 Å, Au–Au 3.57 Å and Sc–Zr 3.78 Å.", "The other values and the later notes are of the crystal, and not of that form.", "The formation energy is relative to hcp Sc (ferromagnetic in r²SCAN, unlike the real metal; the moments lower that metal by about 40 meV per Sc atom), ω-Zr (lower in r²SCAN than its usual form), ferromagnetic fcc Ni, fcc Au and fcc Al.", "No lower state came from starting with parallel spins."]}, "run_times": {"relaxation_and_ground_state": ["The learned potential PET-OMat, first guess at the structure, which DFT may not use (9 atoms): 10 s on 4 vCPUs (AMD EPYC).", "Our DFT code, r²SCAN single point, 15 runs (9 atoms): from 12 s (225 k-points, light settings) to 46 s (576 k-points) on 4 vCPUs (AMD EPYC), summing to 5.3 min.", "Our DFT code, r²SCAN single point, 4 runs (18 atoms, spin-polarised, light settings): from 17 s (5×5×5 k-mesh) to 30 s (168 k-points) on 16 vCPUs (AMD EPYC), summing to 86 s.", "Our DFT code, r²SCAN relaxation, 3 runs (9 atoms): from 12 s (240 k-points, 6 steps) to 18 s (576 k-points, 5 steps) on 16 vCPUs (AMD EPYC), summing to 44 s.", "Our DFT code, r²SCAN relaxation (9 atoms, 96 k-points, 5 steps): 17 s on 4 vCPUs (AMD EPYC).", "Our DFT code, r²SCAN single point with band energies (9 atoms, 300 k-points, bands at 247 k-points): 15 s on 16 vCPUs (AMD EPYC).", "Our DFT code, r²SCAN single point with density of states (9 atoms, 150 k-points, 1,200-point k-mesh for the density of states): 14 s on 16 vCPUs (AMD EPYC).", "Our DFT code, r²SCAN+SOC single point with density of states (9 atoms, 150 k-points, 1,200-point k-mesh for the density of states): 35 s on 16 vCPUs (AMD EPYC).", "Together these used 75 vCPU-minutes."]}}